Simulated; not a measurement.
{"fragment": "Cp", "formula": "C5H5", "abbreviations": {"Cp": "cyclopentadienyl, C5H5"}, "face": "Rh(100)", "about": "Part of a network of reactions for the thermal atomic layer deposition of Rh on itself. The slab was cut from the crystal at rev-vdW-DF2's lattice (a = 3.811 Å), and is 7.6 Å thick, with its lowest 60% of atoms held. In rev-vdW-DF2 its surface energy is 14% above that of the lowest face that was tried, (111). In rev-vdW-DF2's tests of this slab with Cl, CO and an adatom, a finer k-mesh than the energies' moved an energy of adsorption by up to 0.01 eV (0.6%), a wider cell (where the site was the same) by 0.007 eV (0.4%), and more held layers by 0.02 eV (1.1%), where the percentages are of those energies' mean size.", "method": "Plane-wave PAW DFT. rev-vdW-DF2 made the structures and vibrations, from starts that learned potentials proposed, and r²SCAN+rVV10, optB88-vdW and RPBE are single points on those structures. optB88-vdW is close kin to rev-vdW-DF2, so their agreement shows little, and RPBE has no dispersion, so it binds large fragments too weakly. A star marks what is adsorbed. Each fragment is alone in its cell on a clean face, where a film that grows is crowded and rough. Energies are electronic, with no zero-point energy unless they say so. The slab is Rh80, with its lowest 48 atoms held, in a cell of 1.16 nm² by 22.5 Å, with a dipole correction. Its k-mesh is 2×2 shifted for structures and 3×3 for energies, which are extrapolated from a Gaussian smearing of 0.2 eV. Each energy had a search for lower electronic states. rev-vdW-DF2's also tested for a magnet, and the other methods have spin only where it found one. Free molecules and solids were relaxed in rev-vdW-DF2 too, in cells and meshes of their own, and each method has one cutoff for them and the slab. Atoms count as bonded within 1.22 times the sum of their covalent radii plus 0.1 Å, and hollows of different stacking aren't told apart. Wavenumbers are with the slab held still, so by the reduced mass the stretch of a bond to one of its atoms is too low, by up to about half where that atom is much the lighter.", "search": "The learned potential PET-MAD relaxed 112 starts, which were made by docking it at random sites. It then tried 96 changes to the lowest. Another learned potential relaxed 144 more starts. DFT relaxed 3 of the proposed structures.", "known_errors": ["Against 9 binding energies of H, O and small molecules on Ru, Rh and Ir, derived from measurements, the mean absolute error was 0.33 eV (29% of the mean size) in rev-vdW-DF2, 0.49 (43%) in r²SCAN+rVV10, 0.33 (29%) in optB88-vdW and 0.29 (25%) in RPBE. In rev-vdW-DF2, all of them were too strong. RPBE's error is mostly that of NH₃ and two alkanes, which it binds too weakly or not at all. In rev-vdW-DF2, 7 differences between them of over 0.2 eV (0.61 on average) were 25% off, and 100% had the right sign. So rev-vdW-DF2 missed our pass mark (0.2 eV and 25%, with differences under 50% off and 85% right in sign). Trends between faces are barely tested. No measured case had a halogen, a precursor or a large ligand, or was on Mo or a compound.", "A random 75 early fragments were searched again, about three times as hard and from another seed. In rev-vdW-DF2 that found a state over 0.1 eV lower (3% of a mean formation energy) in 6 of them, by at most 0.8 eV. The larger ones among them had had about 50 to 65 starts on PET-MAD, where later ones have 112."], "first_starts_that_became_something_else_on_PET-MAD": {"cyclo[CCHCHCHCH]* + H*": 7}, "formation_energy_eV": {"reaction": "5 CH4(g) → (Cp)* + 7.5 H2(g)", "rev-vdW-DF2": 3.15, "r²SCAN+rVV10": 3.55, "optB88-vdW": 3.24, "RPBE": 5.1, "range": "1.95 eV, 52% of their mean size (0.40 eV without RPBE)", "signs": "agree"}, "in_rev-vdW-DF2": {"bonded": "C to 1 Rh (×5)", "bonds_to_the_slab_Å": {"C1–Rh(s)": [2.26], "C3–Rh(s)": [2.26], "C5–Rh(s)": [2.14], "C7–Rh(s)": [2.14], "C9–Rh(s)": [2.14]}, "own_bonds_Å": {"C1–C3": 1.44, "C3–C5": 1.46, "C5–C7": 1.48, "C1–C9": 1.46, "C7–C9": 1.48}, "bader_charge_e": -0.16, "bader_charges_e": {"C1": -0.1, "C3": -0.1, "C5": -0.09, "C7": -0.1, "C9": -0.09}, "work_function_eV": {"clean": 5.37, "with_it": 4.66}, "d_band_centre_of_the_bonded_atoms_when_clean_eV": -1.7, "largest_move_of_a_slab_atom_Å": 0.12, "wavenumbers_cm-1": "60 103 117 293 357 375 566 589 735 748 755 765 769 861 870 915 917 973 1008 1027 1212 1234 1272 1316 1332 3013 3041 3044 3093 3104", "structure_Å": "C1 0.00 0.00 2.12; H2 1.01 0.14 2.51; C3 -1.02 1.02 2.12; H4 -0.87 2.03 2.51; C5 -2.33 0.38 2.05; H6 -3.20 0.80 2.57; C7 -2.11 -1.08 2.03; H8 -2.78 -1.75 2.58; C9 -0.65 -1.31 2.05; H10 -0.23 -2.18 2.57; Rh(s) 0.02 1.04 0.11; Rh(s) -2.70 1.02 0.05; Rh(s) -2.68 -1.66 0.05; Rh(s) 0.00 -1.68 0.05"}, "run_times": ["a search for a fragment's poses with the learned potential PET-MAD (90 atoms): 1,056 s on 16 vCPUs (Intel Xeon).", "relaxations with a learned potential, and not DFT (90 atoms): 18 s on one shared H100.", "rev-vdW-DF2 relaxation of a slab, 4 runs (80 to 90 atoms): 67 to 284 s each on 16 vCPUs (AMD EPYC, Intel Xeon).", "rev-vdW-DF2 single point on a slab, with a search for lower electronic states, 3 runs (80 to 90 atoms): 26 to 531 s each on 16 vCPUs (AMD EPYC).", "r²SCAN+rVV10 single point on a slab, with a search for lower electronic states, 2 runs (80 to 90 atoms): 190 to 309 s each on 16 vCPUs (AMD EPYC, Intel Xeon).", "optB88-vdW single point on a slab, with a search for lower electronic states, 2 runs (80 to 90 atoms): 69 to 98 s each on 16 vCPUs (AMD EPYC, Intel Xeon).", "RPBE single point on a slab, with a search for lower electronic states, 2 runs (80 to 90 atoms): 41 to 104 s each on 16 vCPUs (Intel Xeon).", "rev-vdW-DF2 force constants of an adsorbate by finite differences in the DFT code, 2 runs (90 atoms): 696 to 735 s each on 16 vCPUs (AMD EPYC, Intel Xeon)."]}